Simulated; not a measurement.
{"material": "amorphous Ge₃₂As₁₃Te₅₅", "family": "selector and phase-change alloys", "design": {"base": "Te", "second": "Ge", "second_percent": 32, "third": "As", "third_percent": 13, "fourth": null, "fourth_percent": 0}, "nominal_atomic_percent": {"As": 13.0, "Ge": 32.0, "Te": 55.0}, "method": "One cell of this glass, which learned potentials quenched from the melt and DFT then relaxed. One cell's values scatter about the glass's. The melts were cooled under a load, which was chosen to bring six trial glasses near their measured densities. So fast a quench leaves more disorder than a real glass has, and the composition may really crystallise or unmix. VASP then calculated the cells in r²SCAN+rVV10 at one k-point, without spin. A cell counts as relaxed if no force is over 0.15 eV/Å. A learned potential proposes how the ions follow a strain or a field, and directions in which it slides are pinned. That can leave one cell's modulus a fifth too high. The moduli are Voigt's averages, an upper bound. Neighbours are counted within 0.4 Å of the sum of their covalent radii but not across four-membered rings, and their means are over the atoms. The mean bond length averages each kind of bond's median. The formation energy is from the elements' crystals and molecules, whose runs had their own cutoff and k-meshes, with no correction. The electrons' responses are plain r²SCAN's. The spectrum is of independent electrons on a finer mesh, with the empty bands raised by HSE06's shift. Tauc's line is fitted where α is 100,000 to 400,000 per cm. The index is at 1550 nm, from that spectrum alone. The index leaves out the defects' absorption, below the Tauc gap or under 0.25 eV in r²SCAN. A nearly gapless cell's index can be a fifth from the others'.", "check_against_measurements": {"summary": "Against measurements on chalcogenide films and glasses, this method's mean error, and its root-mean-square error in a change, were: density 3% low and 4% (32 cases, and 1 with no value); Young's modulus 14% low and 20% (32 cases); index 7% high and 11% (18 cases); dielectric constant κ 4% high and 24% (8 cases, and 2 with no value); Tauc gap 22% low and 29% (27 cases). Over amorphous materials of all sorts, they were 1% high and 2% for 50 bond lengths, and 1% high and 13% for 53 coordination numbers. Between like materials the Tauc gap did no better than predicting no change. There were too few cases to judge dielectric constant κ. No formation energy or thermal conductivity was compared.", "properties": {"density": {"bar": "met", "least_change_taken_as_resolved": "10%"}, "Young's modulus": {"bar": "missed, with an error in a change of 20%, against a bar of 13% and 44% for predicting no change", "least_change_taken_as_resolved": "22%"}, "refractive index": {"bar": "missed, with an error in a change of 11%, against a bar of 3.5% and 22% for predicting no change", "least_change_taken_as_resolved": "13%"}, "mean bond length": {"bar": "missed, with an error in a change of 2.7% among films, against a bar of 2% and 22% for predicting no change", "least_change_taken_as_resolved": "4%"}, "mean coordination number": {"bar": "missed, with an error in a change of 13% (15% among films), against a bar of 10% and 69% for predicting no change", "least_change_taken_as_resolved": "17%"}}, "failed": {"Tauc gap, between like materials": "an error in a change of 29%, against a bar of 9% and 24% for predicting no change"}}, "atoms_in_the_cell": {"As": 14, "Ge": 32, "Te": 56}, "density_g_per_cm3": 5.319, "youngs_modulus_gpa": 24.712, "mean_coordination": 2.725, "mean_bond_length_angstrom": 2.622, "formation_energy_ev_per_atom": 0.057, "bulk_modulus_gpa": 18.677, "shear_modulus_gpa": 9.657, "failures": [], "structure_from_the_learned_potential": {"cubic_cell_side_angstrom": 14.862, "positions_angstrom": {"As": [[7.387, 13.814, 4.372], [12.336, 7.83, 12.191], [12.182, 6.843, 8.824], [9.524, 5.138, 12.101], [11.093, 0.187, 2.903], [10.589, 5.746, 7.197], [8.636, 3.617, 13.829], [14.495, 13.835, 2.941], [3.986, 4.453, 4.862], [14.26, 6.396, 7.495], [8.011, 9.731, 3.196], [10.646, 13.329, 6.573], [11.348, 6.621, 0.878], [5.658, 14.243, 2.692]], "Ge": [[14.843, 2.438, 10.626], [6.558, 3.784, 8.282], [14.001, 8.887, 6.592], [11.782, 4.065, 12.071], [0.953, 9.927, 2.188], [7.613, 13.478, 10.645], [10.838, 0.63, 5.302], [13.978, 11.217, 12.898], [2.015, 13.979, 2.409], [0.649, 6.332, 3.25], [6.991, 6.587, 11.759], [2.842, 9.566, 11.699], [10.353, 7.968, 6.152], [10.432, 6.963, 13.454], [6.665, 13.475, 0.535], [12.614, 5.751, 5.82], [10.613, 3.767, 0.542], [8.089, 8.632, 5.419], [3.537, 4.696, 10.29], [0.383, 2.603, 3.555], [0.782, 0.498, 7.943], [13.285, 9.153, 14.049], [4.549, 0.507, 8.892], [0.533, 0.258, 13.822], [7.436, 7.079, 0.709], [11.337, 12.599, 11.172], [9.404, 13.317, 3.043], [2.273, 12.541, 10.15], [5.707, 13.583, 12.209], [6.804, 11.44, 4.561], [3.779, 2.592, 3.264], [6.343, 6.225, 7.972]], "Te": [[10.718, 11.627, 4.539], [13.844, 11.649, 1.671], [7.931, 7.679, 9.401], [4.821, 2.594, 6.695], [13.983, 0.933, 1.219], [1.715, 11.521, 13.252], [3.505, 14.675, 11.406], [9.391, 1.998, 2.146], [8.799, 2.495, 8.293], [5.827, 3.505, 10.762], [6.638, 13.703, 8.298], [12.278, 13.076, 13.602], [7.199, 10.526, 6.98], [3.851, 6.677, 8.607], [9.269, 6.398, 2.427], [1.005, 8.178, 10.446], [6.572, 0.668, 13.772], [6.623, 6.504, 5.4], [9.026, 0.542, 11.704], [4.238, 11.036, 4.789], [14.556, 11.571, 5.547], [11.676, 2.014, 13.615], [9.055, 11.326, 10.896], [12.179, 7.824, 4.256], [1.846, 3.061, 8.917], [3.249, 11.584, 2.236], [1.358, 8.645, 4.504], [4.45, 7.781, 12.894], [13.631, 5.681, 13.016], [8.294, 8.532, 13.512], [1.402, 4.619, 5.366], [13.208, 1.676, 5.862], [14.751, 14.715, 10.398], [8.996, 2.482, 5.492], [0.744, 2.916, 13.044], [11.391, 9.365, 0.932], [3.093, 6.093, 2.099], [13.285, 11.059, 10.376], [2.25, 3.532, 1.357], [0.542, 8.054, 0.289], [2.93, 0.188, 0.264], [2.605, 0.604, 4.51], [12.596, 3.513, 9.674], [13.323, 13.367, 7.199], [11.125, 14.853, 9.897], [6.086, 1.936, 2.379], [11.485, 9.418, 8.028], [5.866, 8.595, 2.131], [4.44, 10.862, 10.159], [9.006, 12.402, 0.674], [5.447, 11.667, 13.922], [2.825, 13.645, 7.651], [6.426, 4.883, 14.669], [12.609, 3.81, 4.044], [1.098, 9.882, 8.236], [2.8, 5.534, 12.708]]}}, "structure_relaxed_by_dft": {"cubic_cell_side_angstrom": 14.864, "positions_angstrom": {"As": [[7.297, 13.782, 4.38], [12.244, 7.935, 12.162], [12.193, 6.947, 8.875], [9.462, 5.123, 12.168], [11.078, 0.13, 2.928], [10.61, 5.794, 7.277], [8.753, 3.559, 13.958], [14.419, 13.836, 3.13], [4.052, 4.536, 4.785], [14.272, 6.464, 7.601], [7.963, 9.693, 3.193], [10.65, 13.318, 6.647], [11.347, 6.739, 0.86], [5.63, 14.231, 2.655]], "Ge": [[14.825, 2.511, 10.601], [6.589, 3.711, 8.293], [14.051, 8.875, 6.534], [11.738, 4.103, 11.993], [0.834, 9.937, 2.202], [7.58, 13.299, 10.634], [10.869, 0.617, 5.336], [13.969, 11.264, 12.883], [1.937, 13.98, 2.515], [0.646, 6.213, 3.123], [7.012, 6.6, 11.811], [2.813, 9.6, 11.695], [10.375, 7.984, 6.122], [10.371, 7.01, 13.459], [6.683, 13.402, 0.535], [12.661, 5.779, 5.904], [10.748, 3.844, 0.65], [8.089, 8.576, 5.405], [3.622, 4.761, 10.324], [0.446, 2.653, 3.543], [0.881, 0.658, 8.004], [13.232, 9.23, 14.055], [4.598, 0.536, 8.897], [0.417, 0.383, 13.881], [7.361, 7.09, 0.7], [11.326, 12.524, 11.086], [9.38, 13.264, 3.153], [2.212, 12.611, 10.109], [5.625, 13.263, 12.136], [6.703, 11.388, 4.567], [3.856, 2.616, 3.242], [6.467, 6.152, 8.036]], "Te": [[10.797, 11.603, 4.584], [13.886, 11.787, 1.617], [8.075, 7.614, 9.435], [4.788, 2.657, 6.649], [13.951, 0.982, 1.309], [1.7, 11.576, 13.199], [3.566, 14.66, 11.411], [9.445, 1.987, 2.139], [8.814, 2.396, 8.307], [5.86, 3.483, 10.806], [6.642, 13.671, 8.276], [12.29, 13.163, 13.476], [7.087, 10.4, 6.983], [3.987, 6.766, 8.671], [9.262, 6.443, 2.383], [1.073, 8.173, 10.307], [6.543, 0.497, 13.653], [6.832, 6.318, 5.46], [8.961, 0.393, 11.737], [4.133, 10.924, 4.804], [14.704, 11.877, 5.493], [11.587, 2.097, 13.602], [9.066, 11.173, 10.849], [12.203, 7.773, 4.22], [1.852, 3.231, 8.905], [3.145, 11.561, 2.25], [1.267, 8.559, 4.402], [4.408, 7.865, 12.955], [13.596, 5.766, 12.847], [8.246, 8.592, 13.533], [1.477, 4.71, 5.348], [13.256, 1.648, 5.931], [14.835, 14.765, 10.414], [9.073, 2.519, 5.497], [0.677, 3.045, 13.045], [11.366, 9.441, 0.982], [3.11, 6.009, 1.982], [13.321, 11.003, 10.369], [2.271, 3.445, 1.283], [0.531, 8.145, 0.257], [2.849, 0.077, 0.291], [2.702, 0.644, 4.52], [12.52, 3.446, 9.616], [13.262, 13.358, 7.309], [11.032, 14.744, 9.772], [6.124, 1.898, 2.239], [11.463, 9.468, 7.984], [5.788, 8.608, 2.16], [4.428, 10.943, 10.16], [8.946, 12.224, 0.832], [5.411, 11.526, 14.026], [2.833, 13.695, 7.637], [6.443, 4.84, 14.64], [12.697, 3.82, 4.134], [1.201, 9.919, 8.114], [2.788, 5.591, 12.706]]}}, "run_times": ["melt and quench on a learned NEP in LAMMPS, and an anneal on PET-MAD-S 1.6, 6 runs (96 to 102 atoms): 930 to 1,210 s each on 4 vCPUs (AMD EPYC).", "r²SCAN+rVV10 relaxation in VASP, 6 runs (96 to 102 atoms): 430 to 1,796 s each on 16 vCPUs (AMD EPYC, Intel Xeon).", "r²SCAN response to a field in VASP, 2 runs (96 to 102 atoms): 3,981 to 4,014 s each on 16 vCPUs (AMD EPYC).", "r²SCAN+rVV10 force constants in VASP, 2 runs (96 to 102 atoms): 358 to 721 s each on 16 vCPUs (AMD EPYC, Intel Xeon).", "r²SCAN+rVV10 elastic constants in VASP, 6 runs (96 to 102 atoms): 1,041 to 1,611 s each on 16 vCPUs (AMD EPYC, Intel Xeon).", "HSE06 levels in VASP, 4 runs (96 to 102 atoms): 136 to 322 s each on 16 vCPUs (AMD EPYC, Intel Xeon).", "r²SCAN optical spectrum in VASP, 4 runs (96 to 102 atoms): 328 to 858 s each on 16 vCPUs (AMD EPYC, Intel Xeon).", "r²SCAN response to a field in VASP, with no result, 2 runs: 120 to 154 s each on 16 vCPUs (AMD EPYC, Intel Xeon)."]}